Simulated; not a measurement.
{"step": "CH3NCH2* → CH3NCH* + H*", "face": "NiSi(010)", "about": "Part of a network of reactions for the thermal atomic layer deposition of NiSi on itself. The slab was cut from the crystal at rev-vdW-DF2's lattice (a = 5.156, b = 3.364, c = 5.600 Å), and is 6.7 Å thick, with its lowest 40% of atoms held and Ni and Si outermost. In rev-vdW-DF2 its surface energy is 16% above that of the lowest face that was tried, (111), at chemical potentials midway between those of the film's equilibria with its two neighbouring solids. In rev-vdW-DF2's tests of this slab with Cl, CO and an adatom, a finer k-mesh than the energies' moved an energy of adsorption by up to 0.01 eV (0.9%), a wider cell (where the site was the same) by 0.05 eV (3.9%), and more held layers by 0.03 eV (2.3%), where the percentages are of those energies' mean size. Large adsorbates in the wide cell also shift the top atoms sideways, by up to 0.5 Å, which those tests don't cover. ", "method": "Plane-wave PAW DFT in our DFT code. rev-vdW-DF2 made the structures and vibrations, from starts that learned potentials proposed, and r²SCAN+rVV10, optB88-vdW and RPBE are single points on those structures. optB88-vdW is close kin to rev-vdW-DF2, so their agreement shows little, and RPBE has no dispersion, so it binds large fragments too weakly. A star marks what is adsorbed. Each fragment is alone in its cell on a clean face, where a film that grows is crowded and rough. Energies are electronic, with no zero-point energy unless they say so. The slab is Ni40Si40, with its lowest 32 atoms held, in a cell of 1.16 nm² by 22.5 Å, with a dipole correction. Its k-mesh is 2×2 shifted for structures and 3×3 shifted for energies, which are extrapolated from a Gaussian smearing of 0.2 eV. Each energy had a search for lower electronic states. rev-vdW-DF2's also tested for a magnet, and the other methods have spin only where it found one. Wavenumbers are with the slab held still, so by the reduced mass the stretch of a bond to one of its atoms is too low, by up to about half where that atom is much the lighter. Reactants and products are each at their lowest found, and apart, from runs that aren't among those timed here. Free molecules and solids were relaxed in rev-vdW-DF2 too, in cells and meshes of their own, and each method has one cutoff for them and the slab. Atoms count as bonded within 1.22 times the sum of their covalent radii plus 0.1 Å, and hollows of different stacking aren't told apart.", "search": "The learned potential PET-MAD began 18 scans and 40 guesses with the bonds half made, and refined the lowest, which it also tried at 24 other places. Another learned potential climbed from 32 copies of the lowest tops. DFT tried 4 of the lowest paths, and a lower one may exist. Moves between sites and conformers are taken to be faster than the step. One calculator jumped between all these structures, which is the likely cause of any warning on its trajectory's energy.", "known_errors": ["Against 15 barriers of small molecules on Ru, Rh, Ir and NiAl, derived from measurements (three are those of functionals that match molecular beams, one of them RPBE), the mean absolute error was 0.41 eV (46% of the mean size) in rev-vdW-DF2, 0.50 (55%) in r²SCAN+rVV10, 0.35 (39%) in optB88-vdW and 0.16 (18%) in RPBE. On average rev-vdW-DF2 put the 7 from the gas 0.56 eV (77%) too low, the 5 splittings on the surface 0.29 eV (31%) too low and the 3 recombinations 0.28 eV (22%) too high. In rev-vdW-DF2, 29 differences between them of over 0.2 eV (0.87 on average) were 58% off, and 86% had the right sign. So rev-vdW-DF2 missed our pass mark (0.2 eV and 25%, with differences under 50% off and 85% right in sign). RPBE met it. Trends between faces are barely tested. No measured case had a halogen, a precursor or a large ligand, or was on Mo or a silicide.", "A random 162 steps were searched again on PET-MAD alone, about three times as hard and from another seed. In rev-vdW-DF2 its top was over 0.1 eV lower (about 14% of a typical barrier) in 24, and that much higher in 11. Only 10 of the lower ones were converged saddles that lead to the products, and those were at most 0.5 eV lower.", "As a test of the program alone, VASP made r²SCAN+rVV10 single points on the same structures for 1099 steps of smaller fragments without spin. Its barriers differed from our DFT code's by a mean 0.004 eV (0.6% of their mean size), and by at most 0.03."], "outcome": "The top is a saddle that was converged on DFT's forces, with a negative curvature along its mode. DFT relaxations from its two sides gave the structures before and after it. Those could stop at 0.05 eV/Å, so either may be a shelf and no true minimum.", "top_above_the_reactants_eV": {"rev-vdW-DF2": 0.94, "r²SCAN+rVV10": 1.07, "optB88-vdW": 0.97, "RPBE": 0.96, "range": "0.13 eV, 13% of their mean size (0.13 eV without RPBE)"}, "top_above_the_free_molecule_eV": {"rev-vdW-DF2": -1.5, "r²SCAN+rVV10": -1.76, "optB88-vdW": -1.45, "RPBE": -0.54, "range": "1.22 eV, 93% of their mean size (0.31 eV without RPBE)", "signs": "agree"}, "reaction_energy_eV": {"rev-vdW-DF2": 0.23, "r²SCAN+rVV10": 0.21, "optB88-vdW": 0.2, "RPBE": 0.21, "range": "0.03 eV, 14% of their mean size (0.03 eV without RPBE)", "signs": "agree"}, "rates": {"about": "By transition-state theory, at kT/h over the highest in free energy of the top and the two sides, with no tunnelling, diffusion or count of equivalent paths. Where two fragments meet, a constant is per site, and is to be multiplied by both coverages. The adsorbate's atoms vibrate harmonically on a rigid slab, with imaginary modes and those under 50 cm⁻¹ raised to that, which understates the entropy of what is loosely bound.", "°C": [200, 300, 400], "forward": {"rev-vdW-DF2_zero_point_change_to_the_top_eV": -0.2, "rev-vdW-DF2_prefactor_over_the_top_at_300_°C_per_s": "1.3e+13", "log10_rate_constant_per_s": {"rev-vdW-DF2": [5.1, 6.6, 7.6], "r²SCAN+rVV10": [3.7, 5.5, 6.7], "optB88-vdW": [4.8, 6.4, 7.4], "RPBE": [4.9, 6.4, 7.5], "range": [1.4, 1.1, 0.9], "range_without_RPBE": [1.4, 1.1, 0.9]}}, "backward": {"rev-vdW-DF2_zero_point_change_to_the_top_eV": -0.08, "rev-vdW-DF2_prefactor_over_the_top_at_300_°C_per_s": "4.3e+12", "log10_rate_constant_per_s": {"rev-vdW-DF2": [6.0, 7.2, 8.0], "r²SCAN+rVV10": [4.3, 5.8, 6.8], "optB88-vdW": [5.4, 6.7, 7.6], "RPBE": [5.5, 6.8, 7.7], "range": [1.7, 1.4, 1.2], "range_without_RPBE": [1.7, 1.4, 1.2]}}, "from_the_gas": {"about": "Of an ideal gas that is trapped at every collision, and then either leaves or takes this step, on 15 sites a nm².", "collisions_per_site_and_s_at_10_Pa": [12000.0, 11000.0, 10000.0], "log10_chance_per_collision": {"rev-vdW-DF2": [0.0, 0.0, 0.0], "r²SCAN+rVV10": [0.0, 0.0, 0.0], "optB88-vdW": [0.0, 0.0, 0.0], "RPBE": [0.0, -0.1, -0.3], "range": [0.0, 0.1, 0.3], "range_without_RPBE": [0.0, 0.0, 0.0]}}}, "in_rev-vdW-DF2": {"apart": {"CH3NCH2*": "C to 1 Si; N to 1 Ni and 1 Si", "CH3NCH*": "C to 1 Si; N to 1 Si", "H*": "H to 1 Si"}, "along_the_path": {"before": {"eV_against_the_top_on_the_structures_mesh": -0.94, "parting_C1–H3_Å": 1.11, "bonded": "C to 1 Si; N to 1 Ni and 1 Si"}, "top": {"eV_against_the_top_on_the_structures_mesh": 0.0, "parting_C1–H3_Å": 1.59, "bonded": "C to 1 Si; H to 1 Ni; N to 1 Si"}, "after": {"eV_against_the_top_on_the_structures_mesh": -0.28, "parting_C1–H3_Å": 2.5, "bonded": "C to 1 Si; H to 2 Ni; N to 1 Si"}}, "at_the_top": {"bonds_to_the_slab_Å": {"C1–Si(s)": [1.91], "H3–Ni(s)": [1.82], "N4–Si(s)": [1.81]}, "own_bonds_Å": {"C1–H2": 1.1, "C1–N4": 1.36, "N4–C5": 1.46, "C5–H6": 1.11, "C5–H7": 1.1, "C5–H8": 1.1}, "bader_charge_e": -1.23, "bader_charges_e": {"C1": -0.16, "H2": 0.06, "H3": -0.12, "N4": -1.4, "C5": 0.32, "H6": 0.02, "H7": 0.03, "H8": 0.03}, "work_function_eV": {"clean": 5.01, "with_it": 4.37}, "d_band_centre_of_the_bonded_atoms_when_clean_eV": -1.77, "largest_move_of_a_slab_atom_Å": 0.16, "wavenumbers_cm-1": "901i 94 164 200 241 312 353 437 670 734 800 978 1012 1085 1112 1261 1293 1396 1428 1434 2879 2977 2994 3023", "structure_Å": "C1 0.00 0.00 1.55; H2 -0.42 0.27 2.53; H3 -1.32 -0.69 0.97; N4 0.99 -0.92 1.57; C5 1.10 -1.83 2.71; H6 0.32 -2.62 2.63; H7 2.09 -2.31 2.70; H8 0.96 -1.29 3.65; Si(s) -0.27 1.15 0.05; Ni(s) -2.45 0.27 -0.08; Si(s) 1.82 -1.28 0.00"}}, "notes": ["No barrier was sought between the gas and its adsorbed state."], "run_times": ["a search for a fragment's poses with the learned potential PET-MAD (88 atoms): 576 s on 16 vCPUs (Intel Xeon).", "a search for a step's saddles with the learned potential PET-MAD (88 atoms): 463 s on 16 vCPUs (AMD EPYC).", "rev-vdW-DF2 search for a saddle and its ends in our DFT code, with the learned potential PET-MAD choosing the steps, 2 runs (88 atoms): 408 to 1,001 s each on 16 vCPUs (AMD EPYC, Intel Xeon).", "rev-vdW-DF2 relaxation of a slab in our DFT code (80 atoms): 40 s on 16 vCPUs (Intel Xeon).", "rev-vdW-DF2 single point on a slab in our DFT code, with a search for lower electronic states, 3 runs (80 to 88 atoms): 25 to 625 s each on 16 vCPUs (AMD EPYC, Intel Xeon).", "r²SCAN+rVV10 single point on a slab in our DFT code, with a search for lower electronic states, 2 runs (80 to 88 atoms): 189 to 243 s each on 16 vCPUs (AMD EPYC, Intel Xeon).", "optB88-vdW single point on a slab in our DFT code, with a search for lower electronic states, 2 runs (80 to 88 atoms): 48 to 95 s each on 16 vCPUs (Intel Xeon).", "RPBE single point on a slab in our DFT code, with a search for lower electronic states, 2 runs (80 to 88 atoms): 28 to 39 s each on 16 vCPUs (AMD EPYC).", "searches for saddles and their ends with a learned potential, and not DFT (88 atoms): 23 s on one shared H100.", "rev-vdW-DF2 force constants of an adsorbate by finite differences in our DFT code, 2 runs (88 atoms): 250 to 714 s each on 16 vCPUs (AMD EPYC)."]}